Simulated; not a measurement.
{"formula": "Ca2BiGaO6", "space_group": "P2_1/c", "property": "point defect", "of": {"defect": "Sn on Bi's site"}, "method": {"name": "r²SCAN supercell at one k-point, searched from several starting structures in PBEsol, corrected for its size, and set against HSE06's band edges", "program": "VASP 6.6.1, with our DFT code for the band edges and the permittivity, and pydefect 0.10.1 for the correction", "known_error": "Twenty-four acceptors' levels were 0.26 eV from measured ones on average, and mostly too deep; formation energies were 0.5 eV off for Schottky and Frenkel pairs, nearly all in halides, and a like calculation of neutral oxygen vacancies was 0.8 eV off."}, "notes": ["Charges from +3 to −1 were calculated, in a supercell of 80 atoms whose images lie 11.0 Å apart. There, at one mean-value k-point, away from Γ, VASP relaxed 17 defect structures with PBEsol, and then, with r²SCAN, the best at each charge that the defect held. A relaxation stops, often at its first step in the second functional, once it is predicted to gain under 4 meV more in the first or 8 meV in the second, and that gain is counted. One that runs out of steps may have up to 50 meV left. The size correction (after Kumagai and Oba) uses a static permittivity of 17 to 24 by axis.", "The remaining notes are on the crystal's structure and ground state.", "The gap in r²SCAN is typically 20 to 30% too narrow, by our tests."], "caution": "Some of these results are doubtful; see the notes after them.", "values": {"host_band_gap_eV": 2.75, "stable_charges": [1, 0, -1], "further_charges_may_be_stable": true, "transition_levels": [{"charges": "+1/0", "above_valence_band_eV": 0.93, "below_conduction_band_eV": 1.82}, {"charges": "0/-1", "above_valence_band_eV": 0.96, "below_conduction_band_eV": 1.78}], "formation_energy_with_fermi_level_at_valence_band_top_eV": {"+1": 0.62, "0": 1.55, "-1": 2.51}, "formation_energy_with_fermi_level_in_mid_gap_eV": 1.14, "growth_for_these_energies": {"chemical_potentials_from_elements_at_0_K_eV": {"Sn": -5.42, "Bi": -2.96}, "in_equilibrium_with": ["the phases into which the crystal would decompose, in its place", "solid Ca₄Bi₂O₉ (structure by analogy)", "solid Ca₂Bi₂O₇ (structure by analogy)", "solid CaGa₂O₄ from the Materials Project", "solid Bi₂Ga₄O₉ from the Materials Project", "solid Ca₂Ga₂Sn₂O₉ (structure by analogy)"]}, "unpaired_electrons": {"+1": 0, "0": 1, "-1": 0}}, "structure": {"cell": {"a": 5.487, "b": 5.65, "c": 9.539, "beta": 124.71}, "sites": [["Ca", "4e", 0.2663, 0.0554, 0.7512], ["Bi", "2a", 0, 0, 0], ["Ga", "2d", 0.5, 0, 0.5], ["O", "4e", 0.1553, 0.0369, 0.2575], ["O", "4e", 0.2585, 0.6955, 0.0529], ["O", "4e", 0.3626, 0.2083, 0.0536]], "relaxed_in": "r²SCAN", "starting_structure": "a calculated one from the Alexandria database"}, "ground_state": {"method": "r²SCAN", "program": "our DFT code", "energy_above_hull_meV_per_atom": 8, "magnetic_order": "none"}, "notes_on_the_results": {"notes": ["Aligned by the mean electrostatic potential, HSE06's valence-band top lies 0.78 eV below r²SCAN's, and its conduction-band bottom 0.08 eV above r²SCAN's, whose gap is 1.89 eV with the supercell's settings. These values leave out spin–orbit coupling, which widens the ground state's gap by 0.02 eV. Unless it is said below, a deep level stays put while those edges move, so its depth changes by that edge's shift.", "At a charge of −1, it has 6 O at 2.07 Å, where Bi had 6 O at 2.10 Å. At a charge of 0, with one unpaired electron and 61% of the atoms' spin on four O, it has 6 O at 2.06 Å, where Bi had 6 O at 2.10 Å. At a charge of +1, it has 6 O at 1.97 to 2.26 Å, where Bi had 6 O at 2.10 Å, and lies 0.3 Å off the site, and one O atom has moved 1.1 Å off its site, and two O have formed a bond of 1.54 Å. At a charge of +2, with one unpaired electron and 50% of the atoms' spin on one O, it has 6 O at 1.95 to 2.30 Å, where Bi had 6 O at 2.10 Å, and lies 0.4 Å off the site, and one O atom has moved 1.2 Å off its site, and two O have formed a bond of 1.49 Å.", "By these energies the crystal can't form from O₂ at 1000 K and 1 bar (−1.10 eV for O), so, of the growths that its competing phases allow, the one that needs the least of that gas is taken, whether or not it is the best. These energies put the crystal 8 meV per atom above its competing phases of other formulas, which is within the functional's error, so it is taken as level with them, which narrows the chemical potentials' range or fixes them.", "The following capture's numbers are only for information, and aren't settled, since its level may in truth be shallow. At a charge of 0 the defect can capture an electron from the conduction-band bottom, which frees 1.78 eV. The atoms then move, by 0.8 amu^½ Å in mass-weighted distance, and give 0.39 eV to phonons, so the emission peaks at 1.39 eV. Of that relaxation, 0.28 eV is the correction for the cell's size, mostly for the ions' polarisation beyond it. The motion and its forces are only those within the cell. By the forces that set off that motion, the phonons' mean energy is 59 meV, and so the Huang–Rhys factor is 6.6. That makes the band 0.36 eV wide at half its height in the cold, and 0.39 eV at 300 K. The two states' parabolas cross 1.2 eV up, which is the classical barrier to capture without light. Any error in HSE06's gap passes into these energies.", "At a charge of +2 the last hole lies on the host, is repelled by the defect, and is bound by less than the valence-band top moves from r²SCAN to HSE06, so that charge isn't counted. Whether a charge more positive than +1 is stable isn't known, since that turns on an energy that this method can't give.", "These numbers aren't settled, and are only for information. With the Fermi level at the valence-band top, the formation energy came out at 1.29 eV at a charge of +3 and −0.05 eV at +2. Counted from the valence-band top, the runs put the level (+2/+1) at 0.68 eV.", "With the Fermi level less than 0.23 eV below the conduction-band bottom its energy is below zero, so it would form until it had pushed the Fermi level back.", "The depth of the level (0/−1) is nearly all the valence-band top's move to HSE06's and the size correction, so it may in truth be shallow. The charge 0 is stable by only 0.02 eV, which is within this method's error, so it may not be stable at all. This Sn has no valence electron left to give once the defect's charge is −1, so at +1 the further holes are on the host's atoms. Only the nearest neighbours are listed, so longer bonds may be left out. In such a compound of Bi, HSE06's gap may be too wide as well as too narrow, and the levels' depths err with it. The edges' error also passes into the formation energies of charged states, and of those with a shallow or localised carrier."]}, "run_times": {"this_property": ["Our DFT code, r²SCAN single point (20 atoms, 36 k-points): 17 s on 4 vCPUs (Intel Xeon).", "Our DFT code, HSE06 single point with band energies (20 atoms, 40 k-points, bands at 3 k-points): 2.1 min on 16 vCPUs (Intel Xeon).", "Our DFT code, r²SCAN single point with band energies (20 atoms, 72 k-points, bands at 4 k-points): 31 s on 4 vCPUs (Intel Xeon).", "Our DFT code, r²SCAN DFPT Γ-point phonons, permittivity and Born charges with their ground state (20 atoms, 75 k-points, further k-points of its own for the field's response): 2.8 min on 16 vCPUs (Intel Xeon).", "pydefect, finite-size charge corrections, 25 runs: 2 to 4 s each on 4 vCPUs (AMD EPYC), summing to 65 s.", "Its runs, timed or not, include those on the perfect crystal, and any on an element, but not those behind its hull of competing phases."]}}